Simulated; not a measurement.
{"material": "amorphous Si₇₆Al₁₈B₆ oxide", "family": "silicate glasses and oxynitrides", "design": {"base": "Si", "second": "Al", "second_percent": 18, "third": "B", "third_percent": 6, "fourth": null, "fourth_percent": 0, "nitrogen": 0}, "nominal_atomic_percent": {"Al": 6.25, "B": 2.08, "O": 65.28, "Si": 26.39}, "method": "The learned potential PET-MAD-S 1.6 cooled 6 melts of about 98 atoms (starting temperature 4100 to 4500 K) at 110 to 120 K/ps, with its pressure corrected to DFT's, to 45% of their starting temperature, and then to 300 K in a few ps. r²SCAN+rVV10 then relaxed each glass's atoms and volume at 0 K. Springs kept the hot anions from pairing. So fast a quench leaves more disorder than a real glass has, and the composition may really crystallise or unmix. VASP then calculated the cells in r²SCAN+rVV10 at one k-point, without spin. A cell counts as relaxed if no force is over 0.15 eV/Å. A learned potential proposes how the ions follow a strain or a field, and directions in which it slides are pinned. That can leave one cell's modulus a fifth too high. The moduli are Voigt's averages, an upper bound. Neighbours are counted within 1.32 times the cation's usual distance to its three nearest anions, and their means are over the cations. The mean bond length averages each kind of bond's median. The formation energy is from the elements' crystals and molecules, whose runs had their own cutoff and k-meshes, with no correction. The electrons' responses are plain r²SCAN's. The spectrum is of independent electrons on a finer mesh, with the empty bands raised by HSE06's shift. Tauc's line is fitted where α is 30,000 to 200,000 per cm, and no gap is given where it ends well below the cells' lowest transitions. The index is at 633 nm, from ε∞ in a finite field, with that spectrum's dispersion.", "check_against_measurements": {"summary": "Against measurements on dense films and bulk glasses of oxides and oxynitrides, this method's mean error, and its root-mean-square error in a change, were: density 1% low and 5% (45 cases); Young's modulus 18% low and 21% (29 cases); index 1% high and 3% (34 cases); dielectric constant κ 3% low and 37% (76 cases); Tauc gap 13% low and 23% (31 cases, and 1 with no value). Over amorphous materials of all sorts, they were 1% high and 2% for 50 bond lengths, and 1% high and 13% for 53 coordination numbers. No formation energy or thermal conductivity was compared.", "properties": {"density": {"bar": "met", "least_change_taken_as_resolved": "12%"}, "Young's modulus": {"bar": "missed, with an error in a change of 21% (23% among films), against a bar of 11% and 64% for predicting no change", "least_change_taken_as_resolved": "26%"}, "refractive index": {"bar": "missed, with an error in a change of 4.1% among films, against a bar of 3.5% and 19% for predicting no change", "least_change_taken_as_resolved": "7%"}, "dielectric constant κ": {"bar": "missed, with an error in a change of 37% (45% among films), against a bar of 15% and 90% for predicting no change", "least_change_taken_as_resolved": "57%"}, "Tauc gap": {"bar": "missed, with an error in a change of 23%, against a bar of 9% and 39% for predicting no change", "least_change_taken_as_resolved": "26%"}, "mean bond length": {"bar": "missed, with an error in a change of 2.7% among films, against a bar of 2% and 22% for predicting no change", "least_change_taken_as_resolved": "4%"}, "mean coordination number": {"bar": "missed, with an error in a change of 13% (15% among films), against a bar of 10% and 69% for predicting no change", "least_change_taken_as_resolved": "17%"}}}, "density_g_per_cm3": {"mean": 2.278, "standard_error": 0.029, "cells": 6}, "youngs_modulus_gpa": {"mean": 70.695, "standard_error": 4.639, "cells": 6}, "refractive_index": {"mean": 1.486, "standard_error": 0.008, "cells": 4}, "static_dielectric_constant": {"mean": 4.313, "standard_error": 0.095, "cells": 4}, "tauc_gap_ev": {"mean": 6.924, "standard_error": 0.079, "cells": 4}, "mean_coordination": {"mean": 3.956, "standard_error": 0.018, "cells": 6}, "mean_bond_length_angstrom": {"mean": 1.631, "standard_error": 0.001, "cells": 6}, "formation_energy_ev_per_atom": {"mean": -2.947, "standard_error": 0.008, "cells": 6}, "reuss_lower_bound_on_youngs_modulus_gpa": 61.383, "neighbours": {"Al": {"O": {"number": 4.083, "median_distance_angstrom": 1.746}}, "B": {"O": {"number": 2.917, "median_distance_angstrom": 1.367}}, "O": {"Al": {"number": 0.383, "median_distance_angstrom": 1.746}, "B": {"number": 0.091, "median_distance_angstrom": 1.367}, "Si": {"number": 1.628, "median_distance_angstrom": 1.619}}, "Si": {"O": {"number": 4.006, "median_distance_angstrom": 1.619}}}, "spectrum": {"note": "Near and below the gap it includes the defect states that so fast a quench leaves.", "photon_energy_ev": [5.9, 6.4, 6.9, 7.4, 7.9, 8.4, 8.9, 9.4, 9.9], "epsilon_2": [0.001, 0.004, 0.024, 0.055, 0.142, 0.268, 0.426, 0.652, 0.887]}, "notes_on_the_results": {"remarks": ["HSE06's highest filled and lowest empty levels at Γ, which may be a defect's, lie 5.83, 6.26, 6.63, 5.98 eV apart in the cells. It puts the six levels on each side of the gap 1.14 eV further apart, on average, than r²SCAN does.", "Tauc's line is fitted to the cells' mean r²SCAN spectrum of independent electrons, raised by that much, where α is 30,000 to 200,000 cm⁻¹. α first reaches 10,000 cm⁻¹ at 7.30 eV and 100,000 cm⁻¹ at 8.85 eV.", "The cells' own indices are 1.481, 1.475, 1.509, 1.478, and those cells' mean density is 2.280 g/cm³."]}, "run_times": ["melt and quench on the learned potential PET-MAD-S 1.6 (with VASP's single points, to correct its pressure), 6 runs (98 atoms): 5,782 to 10,443 s each on 4 vCPUs (AMD EPYC).", "r²SCAN+rVV10 relaxation in VASP, 6 runs (98 atoms): 225 to 1,496 s each on 16 vCPUs (AMD EPYC, Intel Xeon).", "r²SCAN response to a field in VASP, 4 runs (98 atoms): 878 to 1,604 s each on 16 vCPUs (AMD EPYC, Intel Xeon).", "r²SCAN+rVV10 force constants in VASP, 4 runs (98 atoms): 401 to 1,010 s each on 16 vCPUs (AMD EPYC, Intel Xeon).", "r²SCAN+rVV10 elastic constants in VASP, 6 runs (98 atoms): 596 to 1,481 s each on 16 vCPUs (AMD EPYC).", "HSE06 levels in VASP, 4 runs (98 atoms): 117 to 183 s each on 16 vCPUs (AMD EPYC).", "r²SCAN optical spectrum in VASP, 4 runs (98 atoms): 370 to 722 s each on 16 vCPUs (AMD EPYC, Intel Xeon).", "r²SCAN response to a field in VASP (again, by damped steps, as the Born charges had missed their sum rule) (98 atoms): 1,934 s on 16 vCPUs (AMD EPYC)."]}